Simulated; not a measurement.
{"formula": "Cu2MgSiTeSe3", "space_group": "Cm", "property": "point defect", "of": {"defect": "F on Te's site"}, "method": {"name": "HSE06 supercell at one k-point, with the atoms held where r²SCAN left them after a search in PBEsol, and corrected for its size", "program": "VASP 6.6.1, with our DFT code for the band gap and the permittivities, and pydefect 0.10.1 for the correction"}, "notes": ["Charges from +1 to −1 were calculated, in a supercell of 48 atoms whose images lie 10.7 Å apart. There, at one mean-value k-point, away from Γ, VASP relaxed twelve defect structures with PBEsol, and then, with r²SCAN, the best at each charge that the defect held. A relaxation stops, often at its first step in the second functional, once it is predicted to gain under 4 meV more in the first or 8 meV in the second, and that gain is counted. One that runs out of steps may have up to 50 meV left. The size correction (after Kumagai and Oba) uses a static permittivity of 9.5 to 10.0 by axis.", "Only the nearest neighbours are listed, so longer bonds may be left out.", "The remaining notes are on the crystal's structure and ground state.", "r²SCAN puts Cu's and Ag's filled d levels too high, so such a compound's gap is typically 0.6 to 1.1 eV too narrow, and can close."], "values": {"host_band_gap_eV": 1.78, "stable_charges": [1, -1], "transition_levels": [{"charges": "+1/-1", "above_valence_band_eV": 1.24, "below_conduction_band_eV": 0.54}]}, "structure": {"cell": {"a": 8.221, "b": 8.182, "c": 6.846, "beta": 125.95}, "sites": [["Cu", "4b", 0, 0.2374, 0], ["Mg", "2a", 0.4959, 0, 0.4671], ["Si", "2a", 0.9797, 0, 0.4823], ["Te", "2a", 0.3571, 0, 0.7535], ["Se", "2a", 0.885, 0, 0.7397], ["Se", "4b", 0.3611, 0.2746, 0.2292]], "relaxed_in": "r²SCAN", "starting_structure": "a calculated one from the Open Quantum Materials Database"}, "ground_state": {"method": "r²SCAN", "program": "our DFT code", "energy_above_hull_meV_per_atom": 49, "magnetic_order": "none"}, "notes_on_the_results": {"notes": ["VASP then ran HSE06 on three of the defect's structures and on the perfect cell, with the atoms held. Those are the states that were stable in r²SCAN or might become so, and the hybrid hasn't tested any other charge. The valence-band top is the perfect cell's highest level, moved by r²SCAN's step from its k-point to the true top, and the gap of 1.8 eV is HSE06's by our DFT code. These values leave out spin–orbit coupling, which narrows the ground state's gap by 0.04 eV.", "As the Fermi level rises through the gap, the defect's charge goes from +1 to −1. (+1/−1) lies 1.24 eV above the valence-band top and 0.54 eV below the conduction-band bottom. It takes more than one electron at once (negative U), and there the charge 0 lies 0.51 eV higher by a hydrogen-like estimate.", "Counting from the valence-band top, the study from r²SCAN's energies, in the same gap, has (+1/−1) at 1.14 eV.", "At a charge of +1, it has 1 Si at 1.62 Å, where Te had 1 Si at 2.51 Å, 2 Cu at 2.55 Å and 1 Mg at 2.79 Å (of which 2 Cu are now 3.63 to 3.67 Å away and 1 Mg is now 3.47 Å away), and lies 1.0 Å off the site. At a charge of −1, it has 1 Mg at 1.85 Å and 2 Cu at 2.37 to 2.48 Å, where Te had 1 Si at 2.51 Å, 2 Cu at 2.55 Å and 1 Mg at 2.79 Å (of which 1 Si is now 3.19 Å away), and lies 1.0 Å off the site, and one Mg atom has moved 1.0 Å towards the defect's site."], "on_the_method": {"known_error": "Twenty donors' levels were 0.13 eV from measured ones on average, but the eight deeper than 0.1 eV were 0.3 off and the worst 1.2."}}, "run_times": {"this_property": ["Our DFT code, r²SCAN single point (8 atoms, 60 k-points): 10 s on 4 vCPUs (AMD EPYC).", "Our DFT code, HSE06 single point with band energies (8 atoms, 75 k-points, bands at 4 k-points): 1.7 min on 16 vCPUs (AMD EPYC).", "Our DFT code, r²SCAN single point with band energies (8 atoms, 5×5×5 k-mesh, bands at 4 k-points): 16 s on 4 vCPUs (AMD EPYC).", "Our DFT code, r²SCAN DFPT Γ-point phonons, permittivity and Born charges with their ground state (8 atoms, 128 k-points, 432-point k-mesh for the density and further k-points of its own for the field's response): 2.3 min on 16 vCPUs (AMD EPYC).", "pydefect, finite-size charge corrections, 16 runs: 2 to 5 s each on 4 vCPUs, summing to 52 s.", "Its runs, timed or not, include those on the perfect crystal, and the semilocal search for the defect's structures."]}}